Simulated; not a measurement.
{"formula": "ZnIr2Se4", "space_group": "Fd-3m", "property": "large polarons", "method": {"name": "r²SCAN, by Fröhlich's model and Feynman's solution of it, from the band masses, the Born charges and the vibrations at Γ", "program": "dft", "known_error": "In our tests on six simple semiconductors and halides, the electrons' coupling lay within 20% of the value that follows from measurements in five (listed by Devreese, arXiv:cond-mat/0004497) and was half of it in CuCl (whose measured phonon we took from memory), and holes, edges of d or f bands and compounds of Pb, Bi or Po weren't tested."}, "notes": ["Spin–orbit coupling is left out. Where an edge is made of the levels of Ir or Se, other than s levels, it can change that carrier's mass severalfold, and the other values change with the mass.", "Masses are in electron masses, at the polar phonons' energy from each band edge, and α is the Fröhlich coupling. The model leaves out short-range forces, which can trap a carrier whatever its α.", "Here k is in the reciprocal vectors of the cell that is given."], "caution": "Some of these results are doubtful; see the notes after them.", "values": {"electron_frohlich_coupling": 0.096, "electron_polaron_binding_meV": 1.7, "electron_polaron_mass_m_e": 0.28, "hole_frohlich_coupling": 0.226, "hole_polaron_binding_meV": 4.0, "hole_polaron_mass_m_e": 1.5, "mean_longitudinal_polar_phonon_meV": 18}, "structure": {"origin_choice": 2, "cell": {"a": 10.5}, "sites": [["Zn", "8a", 0.125, 0.125, 0.125], ["Ir", "16d", 0.5, 0.5, 0.5], ["Se", "32e", 0.2632, 0.2632, 0.2632]], "relaxed_in": "r²SCAN", "starting_structure": "a calculated one from the Open Quantum Materials Database"}, "ground_state": {"method": "r²SCAN", "program": "dft", "energy_above_hull_meV_per_atom": 25, "magnetic_order": "none"}, "notes_on_the_results": {"notes": ["ε∞ is 12.46 and ε₀ is 13.6, and 1/ε∞ − 1/ε₀, as a mean over directions, is 0.00655. The longitudinal polar modes that screen most lie between 14 and 28 meV.", "Electrons, at a point near k = (0.89, 0, 0): the conductivity mass is 0.28, and α uses ⟨√m⟩² = 0.28. Summed over the polar modes, α is 0.10, and with a mean phonon of 18 meV the length √(ħ/2mω) is 27.8 Å. The polaron is bound by 1.7 meV, and its mass is 0.28.", "Holes, at a point near k = (1, 0.22, 0.22): the conductivity mass is 1.4, and α uses ⟨√m⟩² = 1.5. Summed over the polar modes, α is 0.23, and with a mean phonon of 18 meV the length √(ħ/2mω) is 11.8 Å. The polaron is bound by 4.0 meV, and its mass is 1.5. With the band's anisotropy, the coupling adds to the polaron's mass, to first order, as α = 0.29 would in a round band. By direction and band, the masses run from about 0.52 to 3.0 or more, so one mass stands for them only roughly.", "Each band within 0.12 eV of an edge is calculated out to 0.4 Å⁻¹ from it, and interpolated smoothly between the calculated directions. The conductivity mass is from the carriers' mean squared speed in those bands, by Boltzmann's weights. Their kT is set to two fifths of the phonons' energy, so that a parabolic band's current would be carried at that energy.", "For the coupling and the range of masses, a band is taken as a parabola in each direction, which understates α and the polaron's mass where it flattens further out. Where it doesn't reach the phonons' energy, the parabola is fitted where it comes nearest to that, and is rough. In the coupling, a split-off band counts by its Boltzmann factor at 300 K, or is left out if it's over 0.04 eV away and flat in some direction. A polaron's mass is the conductivity mass times the factor that Feynman's whole solution gives for the ellipsoid that best fits its band.", "With so narrow a calculated gap, ε∞ and a light band's mass can be far off, and the polarons' values with them.", "The remaining notes are on the crystal's structure and ground state.", "At its size, the gap in r²SCAN is typically 20 to 40% too narrow, by our tests, and can be under half the real one."]}, "run_times": {"this_property": ["r²SCAN DFPT Γ-point phonons, permittivity and Born charges with their ground state (14 atoms, 5×5×5 k-mesh, further k-points of its own for the field's response): 2.6 min on 16 vCPUs (Intel Xeon).", "r²SCAN single point with band energies, 2 runs (14 atoms, 5×5×5 k-mesh): 13 s (bands at 99 k-points) and 14 s (bands at 50 k-points) on 16 vCPUs (AMD EPYC).", "r²SCAN single point with band energies (14 atoms, 5×5×5 k-mesh, bands at 1 k-point): 10 s on 4 vCPUs (AMD EPYC).", "r²SCAN single point with band energies (14 atoms, 5×5×5 k-mesh, bands at 169 k-points): 76 s on 4 vCPUs (Intel Xeon).", "Together these used 54 vCPU-minutes."]}}